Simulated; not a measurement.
{"subject": "A step of wet etching: the Si–N bond of Si(OSi(OH)₃)(OH)₂–NHSiH₃, attacked in water by HO₂⁻, keeping its O–O bond, with 3 further water molecules", "context": "The cluster is a free molecule that stands for one site of nitride with silica on it, with no lattice to hold it. The etchant is met in the SC-1 clean. Clusters and etchants are crossed systematically, so this needn't be a workable etch, and one step's rate isn't a film's etch rate.", "cluster_smiles": "O[Si](O)(O)O[Si:1](O)(O)[NH:2][SiH3]", "etchant_smiles": "[O-:3]O", "numbered_atoms": "1 is the centre, 2 leaves it, and 3 or an atom like it attacks. Protons on N, O, S and halogens are free to move, so the names are of the starting forms.", "total_charge": -1, "method": {"search": "A learned potential (OrbMol-v2), with a correction for the solvent that we fitted to DFT, searched at random for the complexes, intermediates and saddles, with protons passing directly or by way of the other molecules. It kept only paths on which the named etchant breaks the named bond, though a water may bind the centre too, and which leave the cluster's other bonds whole. So an attack by another of the molecules, on another bond or on a capping group may be faster. Most of that search ran on a quicker network that we taught to copy the potential, which then refined the lowest. All structures are closed shells, so no path by way of radicals, or of the solid's own electrons and holes, was searched.", "structures_and_vibrations": "B3LYP-D4 in PySCF, in a C-PCM continuum of water with SMD's radii (but at least 2 Å for metals), then converged the lowest candidates, followed each saddle downhill to both its ends by relaxations in short steps, and gave the vibrations, by differences of its forces. Its basis is def2-SVP on H to F, and def2-TZVP on heavier atoms without the main groups' f functions, with diffuse functions on N, chalcogens and halogens. Every structure, vibration and energy here is from DFT or beyond. ", "energies": "Final energies are single points by PySCF, in the def2-TZVPD basis with density fitting, in SMD's continuum of water at 25 °C, with SMD18's radii for Br and I and at least 2 Å for each metal. Elements past Kr have def2's scalar-relativistic core potentials, and there is no other relativity, no spin–orbit coupling and no counterpoise correction. The second continuum is C-PCM, with 1.2 times the van der Waals radii (1.32 Å for H, and at least 2.4 Å for metals) and no surface tensions. The values in a vacuum are on the same structures. There most ions with two or more negative charges don't bind their last electrons, which only the basis holds in. CCSD(T) is a composite estimate of its basis limit in a vacuum, with ωB97M-V's solvation energy added: Hartree–Fock in quadruple zeta, MP2's correlation extrapolated from triple and quadruple zeta (both by PySCF), and Psi4's DLPNO-CCSD(T) less its local MP2 in triple zeta, with its normal cut-offs, but for a tight one on pairs and looser ones on triples. The bases are jun-cc-pV(n+d)Z for H, B to F and Al to Cl, cc-pwCVnZ for the d block, and aug-cc-pwCVnZ less its highest diffuse shell for the heavier p block, with core potentials from Cu on. The d block's outer cores and the heavier p block's d shells are correlated, and other cores are frozen. On 14 small reactions of ours, the local approximation was 0.014 eV (0.6% of their mean size) from canonical CCSD(T) on average, and at most 0.04 eV (3%), and bound every complex a little too weakly.", "charges_and_bond_orders": "Charges, Wiberg's bond orders (both in intrinsic atomic orbitals) and frontier levels are ωB97M-V's in SMD. Atoms are numbered by their lines in that point's own structure, and angles are in degrees.", "free_energies": "A free energy adds to each method's energy the zero-point and thermal terms of a rigid rotor and harmonic oscillator, with Grimme's free-rotor entropy for soft modes, at 1 mol/L. Each state is the lowest arrangement that was found for it, with no symmetry number or entropy of conformers, so values are for one bond. Changes of conformer and of hydrogen bonds, the moves of protons away from an intermediate's centre or within the reactants' and products' complexes, and a metal's uptake of water are all taken to be fast.", "barriers_and_rates": "The barrier is the largest rise in free energy along the path, from the separate reactants, their complex, or any intermediate that is reached before that rise's top. B3LYP-D4, with estimated thermal terms, judges which minima off the path are so reached. But where such a minimum seemed deep enough to raise the barrier, and its way in lay within about 30 kJ/mol of that top, ωB97M-V at 25 °C settles it for all methods. Every method's barrier is along the path that is lowest by ωB97M-V, which needn't be its own lowest. Rates are Eyring's, with no tunnelling or recrossing. The continuum is that of pure water at 25 °C at every temperature, which is a rough stand-in for a hot or concentrated bath, and its own entropy is counted in the energy. Bringing molecules together costs a gas's entropy here, so a barrier from the separate reactants probably grows too fast with temperature, by roughly 15 kJ/mol in 100 K, and these rates give no reliable activation energy."}, "known_errors": "These calculations missed their check against measurements, in every method. On 31 measured rates of molecules in water, ωB97M-V's barriers are 13 kJ/mol (17%) off on average, which is over a hundredfold in rate. It orders 49 of 53 clearly different pairs of molecules' rates rightly, but its differences are about as far off as the measured ones are large. Against 19 etch rates of Si, Ge and their compounds, each taken as one site's barrier, it's 27 kJ/mol (30%) off, and orders only 16 of 21 clear pairs rightly, so it doesn't predict selectivities. Its 22 activation energies are 30 kJ/mol (51%) too low on average. No molecule tested an oxidation, fluoride's attack on Si, or any bond of Si or Ge but Si–O, and nothing tested HfO₂, ZrO₂, a low-k film or any III–V compound but AlN. For Si–N bonds, ωB97M-V's barriers are 38 kJ/mol (40%) too low on average against six etch rates of silicon nitride, and they wrongly make it faster than silica in dilute HF. In our own tests, three new searches in place of the one, with an earlier and less thorough way of following them up, moved 102 barriers by 4 kJ/mol (6%) on average, 13 of them by over 10, and by at most 26. Converging and vibrating the structures again in a triple-zeta basis on every atom moved 21 smaller cases' barriers by 1.2 kJ/mol (1.4%) on average, and by at most 4. The forces leave out the grid's response. Adding it, on a finer grid, moved 34 structures' free energies by 0.3 kJ/mol on average (0.4% of a typical barrier), and by at most 3.", "separate_reactants": {"about": "The zero of every level is the cluster alone at 1 mol/L, and the etchant together with its waters at 1 mol/L, each in the continuum. The etchant's waters are arranged as in a further search, for forms with fewer hydrogen bonds, whose softer vibrations lower the free energy. ", "cluster": {"centre": "Si6", "centre's_charge": 1.92, "centre's_neighbours": [{"atoms": "Si6–N9", "group": "NH(Si), which leaves", "length_ang": 1.702, "bond_order": 0.79, "charge": -1.21, "hydrogen_bonds_accepted": 0}, {"atoms": "Si6–O5", "group": "O(Si)", "length_ang": 1.635, "bond_order": 0.68, "charge": -1.02, "hydrogen_bonds_accepted": 0, "angle_from_the_leaving_atom": 104}, {"atoms": "Si6–O7", "group": "OH", "length_ang": 1.637, "bond_order": 0.76, "charge": -0.91, "hydrogen_bonds_accepted": 0, "angle_from_the_leaving_atom": 115}, {"atoms": "Si6–O8", "group": "OH", "length_ang": 1.64, "bond_order": 0.75, "charge": -0.91, "hydrogen_bonds_accepted": 0, "angle_from_the_leaving_atom": 115}], "highest_filled_eV": -9.941, "lowest_empty_eV": 0.56, "imaginary_modes_counted_as_real_per_cm": ["16i"]}, "etchant_with_its_waters": {"molecules": "HO₂⁻ + 3 H₂O", "highest_filled_eV": -8.871, "imaginary_modes_counted_as_real_per_cm": ["54i"]}}, "mechanism": "associative: the centre takes a new group, and the bond breaks afterwards", "lowest_path_found": [{"point": "the reactants' complex", "molecules": "Si₃H₈NO₆⁻ + H₂O₂ + 3 H₂O", "free_energy_at_25_C_kJ_per_mol": {"ωB97M-V": -6.0, "PBE0-D3(BJ)": -14.8, "r²SCAN-D4": -18.0, "LC-ωPBE-D3(BJ)": -3.1, "ωB97M-V in C-PCM": -16.3}, "energy_without_thermal_terms_by_ωB97M-V_kJ_per_mol": -100.8, "centre": "Si6", "centre's_charge": 1.84, "centre's_neighbours": [{"atoms": "Si6–N9", "group": "NH(Si), which leaves", "length_ang": 1.745, "bond_order": 0.7, "charge": -1.18, "hydrogen_bonds_accepted": 1}, {"atoms": "Si6–O5", "group": "O(Si)", "length_ang": 1.65, "bond_order": 0.69, "charge": -1.02, "hydrogen_bonds_accepted": 0, "angle_from_the_leaving_atom": 110}, {"atoms": "Si6–O7", "group": "OH", "length_ang": 1.654, "bond_order": 0.73, "charge": -0.93, "hydrogen_bonds_accepted": 0, "angle_from_the_leaving_atom": 107}, {"atoms": "Si6–O8", "group": "O", "length_ang": 1.596, "bond_order": 0.9, "charge": -1.04, "hydrogen_bonds_accepted": 3, "angle_from_the_leaving_atom": 109}]}, {"point": "saddle 1", "what": "Between the two ends of its descents, Si6–O11 forms.", "unstable_mode_per_cm": "92i", "that_mode_mostly_changes": ["Si6–O11"], "free_energy_at_25_C_kJ_per_mol": {"ωB97M-V": 22.7, "PBE0-D3(BJ)": 22.6, "r²SCAN-D4": 14.4, "LC-ωPBE-D3(BJ)": 30.3, "ωB97M-V in C-PCM": 12.7}, "energy_without_thermal_terms_by_ωB97M-V_kJ_per_mol": -69.9, "centre": "Si6", "centre's_charge": 1.87, "centre's_neighbours": [{"atoms": "Si6–N9", "group": "NH(Si), which leaves", "length_ang": 1.714, "bond_order": 0.76, "charge": -1.2, "hydrogen_bonds_accepted": 0}, {"atoms": "Si6–O5", "group": "O(Si)", "length_ang": 1.636, "bond_order": 0.69, "charge": -1.02, "hydrogen_bonds_accepted": 0, "angle_from_the_leaving_atom": 117}, {"atoms": "Si6–O7", "group": "OH", "length_ang": 1.645, "bond_order": 0.76, "charge": -0.92, "hydrogen_bonds_accepted": 0, "angle_from_the_leaving_atom": 118}, {"atoms": "Si6–O8", "group": "OH", "length_ang": 1.686, "bond_order": 0.64, "charge": -0.89, "hydrogen_bonds_accepted": 1, "angle_from_the_leaving_atom": 102}, {"atoms": "Si6–O11", "group": "O(O)", "length_ang": 2.493, "bond_order": 0.16, "charge": -0.54, "hydrogen_bonds_accepted": 2, "angle_from_the_leaving_atom": 81}]}, {"point": "intermediate 1", "what": "an adduct", "molecules": "Si₃H₁₀NO₈⁻ + 3 H₂O", "free_energy_at_25_C_kJ_per_mol": {"ωB97M-V": 7.4, "PBE0-D3(BJ)": 10.7, "r²SCAN-D4": 1.0, "LC-ωPBE-D3(BJ)": 15.1, "ωB97M-V in C-PCM": -4.5}, "energy_without_thermal_terms_by_ωB97M-V_kJ_per_mol": -90.7, "centre": "Si6", "centre's_charge": 1.82, "centre's_neighbours": [{"atoms": "Si6–N9", "group": "NH(Si), which leaves", "length_ang": 1.734, "bond_order": 0.74, "charge": -1.19, "hydrogen_bonds_accepted": 0}, {"atoms": "Si6–O5", "group": "O(Si)", "length_ang": 1.662, "bond_order": 0.64, "charge": -1.02, "hydrogen_bonds_accepted": 0, "angle_from_the_leaving_atom": 120}, {"atoms": "Si6–O7", "group": "OH", "length_ang": 1.689, "bond_order": 0.69, "charge": -0.9, "hydrogen_bonds_accepted": 0, "angle_from_the_leaving_atom": 121}, {"atoms": "Si6–O8", "group": "OH", "length_ang": 1.763, "bond_order": 0.56, "charge": -0.88, "hydrogen_bonds_accepted": 1, "angle_from_the_leaving_atom": 94}, {"atoms": "Si6–O11", "group": "O(O)", "length_ang": 1.882, "bond_order": 0.43, "charge": -0.5, "hydrogen_bonds_accepted": 2, "angle_from_the_leaving_atom": 91}]}, {"point": "saddle 2", "what": "Between the two ends of its descents, H25 moves from O12 to N9.", "unstable_mode_per_cm": "935i", "that_mode_mostly_changes": ["N9–H25", "O12–H25"], "free_energy_at_25_C_kJ_per_mol": {"ωB97M-V": 35.3, "PBE0-D3(BJ)": 30.0, "r²SCAN-D4": 19.2, "LC-ωPBE-D3(BJ)": 38.1, "ωB97M-V in C-PCM": 26.2}, "energy_without_thermal_terms_by_ωB97M-V_kJ_per_mol": -51.1, "centre": "Si6", "centre's_charge": 1.82, "centre's_neighbours": [{"atoms": "Si6–N9", "group": "NH(Si), which leaves", "length_ang": 1.891, "bond_order": 0.51, "charge": -1.08, "hydrogen_bonds_accepted": 1}, {"atoms": "Si6–O5", "group": "O(Si)", "length_ang": 1.751, "bond_order": 0.56, "charge": -1.03, "hydrogen_bonds_accepted": 0, "angle_from_the_leaving_atom": 175}, {"atoms": "Si6–O7", "group": "OH", "length_ang": 1.694, "bond_order": 0.67, "charge": -0.9, "hydrogen_bonds_accepted": 1, "angle_from_the_leaving_atom": 89}, {"atoms": "Si6–O8", "group": "OH", "length_ang": 1.674, "bond_order": 0.7, "charge": -0.9, "hydrogen_bonds_accepted": 0, "angle_from_the_leaving_atom": 90}, {"atoms": "Si6–O11", "group": "O(O)", "length_ang": 1.738, "bond_order": 0.62, "charge": -0.56, "hydrogen_bonds_accepted": 1, "angle_from_the_leaving_atom": 89}], "other_changing_bonds": [{"atoms": "N9–H25", "length_ang": 1.299, "bond_order": 0.41}, {"atoms": "O12–H25", "length_ang": 1.196, "bond_order": 0.44}]}, {"point": "intermediate 2", "what": "an adduct", "molecules": "Si₃H₁₀NO₈⁻ + 3 H₂O", "free_energy_at_25_C_kJ_per_mol": {"ωB97M-V": 4.5, "PBE0-D3(BJ)": 5.7, "r²SCAN-D4": -5.6, "LC-ωPBE-D3(BJ)": 9.3, "ωB97M-V in C-PCM": 3.3}, "energy_without_thermal_terms_by_ωB97M-V_kJ_per_mol": -102.7, "centre": "Si6", "centre's_charge": 1.85, "centre's_neighbours": [{"atoms": "Si6–N9", "group": "NH₂(Si), which leaves", "length_ang": 1.998, "bond_order": 0.4, "charge": -0.94, "hydrogen_bonds_accepted": 0}, {"atoms": "Si6–O5", "group": "O(Si)", "length_ang": 1.648, "bond_order": 0.68, "charge": -1.03, "hydrogen_bonds_accepted": 0, "angle_from_the_leaving_atom": 87}, {"atoms": "Si6–O7", "group": "OH", "length_ang": 1.675, "bond_order": 0.69, "charge": -0.9, "hydrogen_bonds_accepted": 0, "angle_from_the_leaving_atom": 85}, {"atoms": "Si6–O8", "group": "OH", "length_ang": 1.668, "bond_order": 0.72, "charge": -0.92, "hydrogen_bonds_accepted": 0, "angle_from_the_leaving_atom": 86}, {"atoms": "Si6–O12", "group": "O(O)", "length_ang": 1.779, "bond_order": 0.55, "charge": -0.55, "hydrogen_bonds_accepted": 1, "angle_from_the_leaving_atom": 174}]}, {"point": "saddle 3", "what": "Between the two ends of its descents, Si6–N9 breaks.", "unstable_mode_per_cm": "106i", "that_mode_mostly_changes": ["Si6–N9"], "free_energy_at_25_C_kJ_per_mol": {"ωB97M-V": 13.8, "PBE0-D3(BJ)": 17.7, "r²SCAN-D4": 4.5, "LC-ωPBE-D3(BJ)": 25.0, "ωB97M-V in C-PCM": 6.7}, "energy_without_thermal_terms_by_ωB97M-V_kJ_per_mol": -78.2, "centre": "Si6", "centre's_charge": 1.91, "centre's_neighbours": [{"atoms": "Si6–N9", "group": "NH₂(Si), which leaves", "length_ang": 2.667, "bond_order": 0.12, "charge": -1.0, "hydrogen_bonds_accepted": 0}, {"atoms": "Si6–O5", "group": "O(Si)", "length_ang": 1.616, "bond_order": 0.75, "charge": -1.01, "hydrogen_bonds_accepted": 0, "angle_from_the_leaving_atom": 79}, {"atoms": "Si6–O7", "group": "OH", "length_ang": 1.645, "bond_order": 0.72, "charge": -0.89, "hydrogen_bonds_accepted": 1, "angle_from_the_leaving_atom": 77}, {"atoms": "Si6–O8", "group": "OH", "length_ang": 1.64, "bond_order": 0.76, "charge": -0.9, "hydrogen_bonds_accepted": 0, "angle_from_the_leaving_atom": 77}, {"atoms": "Si6–O12", "group": "O(O)", "length_ang": 1.712, "bond_order": 0.62, "charge": -0.56, "hydrogen_bonds_accepted": 1, "angle_from_the_leaving_atom": 174}]}, {"point": "the products' complex", "molecules": "Si₂H₅O₈⁻ + SiH₅N + 3 H₂O", "free_energy_at_25_C_kJ_per_mol": {"ωB97M-V": -19.4, "PBE0-D3(BJ)": -25.8, "r²SCAN-D4": -35.0, "LC-ωPBE-D3(BJ)": -12.1, "ωB97M-V in C-PCM": -27.0}, "energy_without_thermal_terms_by_ωB97M-V_kJ_per_mol": -108.4, "centre": "Si6", "centre's_charge": 1.89, "centre's_neighbours": [{"atoms": "Si6–N9", "group": "NH₂(Si), which leaves", "length_ang": 4.184, "bond_order": 0, "charge": -0.99, "hydrogen_bonds_accepted": 1}, {"atoms": "Si6–O5", "group": "O(Si)", "length_ang": 1.636, "bond_order": 0.68, "charge": -1.03, "hydrogen_bonds_accepted": 0}, {"atoms": "Si6–O7", "group": "OH", "length_ang": 1.653, "bond_order": 0.72, "charge": -0.92, "hydrogen_bonds_accepted": 0}, {"atoms": "Si6–O8", "group": "O", "length_ang": 1.578, "bond_order": 0.97, "charge": -1.09, "hydrogen_bonds_accepted": 2}, {"atoms": "Si6–O11", "group": "O(O)", "length_ang": 1.691, "bond_order": 0.63, "charge": -0.59, "hydrogen_bonds_accepted": 0}]}], "barrier": {"at_25_C_kJ_per_mol": {"ωB97M-V": 41.3, "PBE0-D3(BJ)": 44.8, "r²SCAN-D4": 37.2, "LC-ωPBE-D3(BJ)": 41.2, "ωB97M-V in C-PCM": 42.6}, "range_over_the_methods_kJ_per_mol": 7.6, "that_range_as_percent_of_ωB97M-V's_barrier": 18, "by_ωB97M-V_it_runs": "from the reactants' complex to saddle 2", "its_parts_by_ωB97M-V_kJ_per_mol": {"energy_in_a_vacuum": 51.4, "the_continuum": -1.7, "zero_point_energy": -10.7, "thermal_enthalpy": -1.0, "minus_T_times_entropy": 3.4}, "the_same_rise_by_the_structures'_B3LYP-D4_kJ_per_mol": 61.6}, "rates": [{"celsius": 25, "barrier_by_ωB97M-V_kJ_per_mol": 41.3, "log10_of_the_rate_per_second_with_1_mol_per_L_of_etchant": {"ωB97M-V": 5.6, "PBE0-D3(BJ)": 4.9, "r²SCAN-D4": 6.3, "LC-ωPBE-D3(BJ)": 5.6, "ωB97M-V in C-PCM": 5.3}, "log10_of_the_dilute_rate_constant_from_the_separate_reactants_by_ωB97M-V_L_per_mol_s": 6.6}, {"celsius": 80, "barrier_by_ωB97M-V_kJ_per_mol": 49.4, "log10_of_the_rate_per_second_with_1_mol_per_L_of_etchant": {"ωB97M-V": 5.6, "PBE0-D3(BJ)": 6.2, "r²SCAN-D4": 7.3, "LC-ωPBE-D3(BJ)": 5.2, "ωB97M-V in C-PCM": 6.5}}], "another_path": {"mechanism": "associative: the centre takes a new group, and the bond breaks afterwards", "points": ["the reactants' complex", {"point": "saddle 4", "what": "Between the two ends of its descents, Si6–O11 forms and H18 moves from O11 to O4.", "unstable_mode_per_cm": "589i", "that_mode_mostly_changes": ["O4–H18", "O11–H18"], "free_energy_at_25_C_kJ_per_mol": {"ωB97M-V": 44.6, "PBE0-D3(BJ)": 41.3, "r²SCAN-D4": 28.4, "LC-ωPBE-D3(BJ)": 46.2, "ωB97M-V in C-PCM": 41.9}, "energy_without_thermal_terms_by_ωB97M-V_kJ_per_mol": -48.1, "centre": "Si6", "centre's_charge": 1.81, "centre's_neighbours": [{"atoms": "Si6–N9", "group": "NH₂(Si), which leaves", "length_ang": 1.927, "bond_order": 0.45, "charge": -0.93, "hydrogen_bonds_accepted": 0}, {"atoms": "Si6–O5", "group": "O(Si)", "length_ang": 1.65, "bond_order": 0.68, "charge": -1.03, "hydrogen_bonds_accepted": 0, "angle_from_the_leaving_atom": 93}, {"atoms": "Si6–O7", "group": "OH", "length_ang": 1.656, "bond_order": 0.74, "charge": -0.91, "hydrogen_bonds_accepted": 0, "angle_from_the_leaving_atom": 91}, {"atoms": "Si6–O8", "group": "O", "length_ang": 1.592, "bond_order": 0.93, "charge": -1.05, "hydrogen_bonds_accepted": 3, "angle_from_the_leaving_atom": 99}, {"atoms": "Si6–O11", "group": "OH(O)", "length_ang": 2.187, "bond_order": 0.27, "charge": -0.47, "hydrogen_bonds_accepted": 0, "angle_from_the_leaving_atom": 174}], "other_changing_bonds": [{"atoms": "O4–H18", "length_ang": 1.234, "bond_order": 0.4}, {"atoms": "O11–H18", "length_ang": 1.188, "bond_order": 0.44}]}, {"point": "intermediate 3", "what": "an adduct", "molecules": "Si₃H₁₀NO₈⁻ + 3 H₂O", "free_energy_at_25_C_kJ_per_mol": {"ωB97M-V": 25.5, "PBE0-D3(BJ)": 24.4, "r²SCAN-D4": 12.2, "LC-ωPBE-D3(BJ)": 30.6, "ωB97M-V in C-PCM": 21.8}, "energy_without_thermal_terms_by_ωB97M-V_kJ_per_mol": -72.5, "centre": "Si6", "centre's_charge": 1.82, "centre's_neighbours": [{"atoms": "Si6–N9", "group": "NH₂(Si), which leaves", "length_ang": 2.143, "bond_order": 0.31, "charge": -0.94, "hydrogen_bonds_accepted": 0}, {"atoms": "Si6–O5", "group": "O(Si)", "length_ang": 1.666, "bond_order": 0.63, "charge": -1.03, "hydrogen_bonds_accepted": 0, "angle_from_the_leaving_atom": 87}, {"atoms": "Si6–O7", "group": "OH", "length_ang": 1.676, "bond_order": 0.7, "charge": -0.91, "hydrogen_bonds_accepted": 0, "angle_from_the_leaving_atom": 82}, {"atoms": "Si6–O8", "group": "O", "length_ang": 1.601, "bond_order": 0.92, "charge": -1.07, "hydrogen_bonds_accepted": 2, "angle_from_the_leaving_atom": 89}, {"atoms": "Si6–O11", "group": "O(O)", "length_ang": 1.809, "bond_order": 0.51, "charge": -0.54, "hydrogen_bonds_accepted": 1, "angle_from_the_leaving_atom": 170}]}, {"point": "saddle 5", "what": "Between the two ends of its descents, Si6–N9 breaks.", "unstable_mode_per_cm": "114i", "that_mode_mostly_changes": ["Si6–N9"], "free_energy_at_25_C_kJ_per_mol": {"ωB97M-V": 23.1, "PBE0-D3(BJ)": 23.2, "r²SCAN-D4": 11.1, "LC-ωPBE-D3(BJ)": 30.4, "ωB97M-V in C-PCM": 20.2}, "energy_without_thermal_terms_by_ωB97M-V_kJ_per_mol": -72.9, "note": "By ωB97M-V, with the thermal terms, it lies under a neighbouring minimum, and so is no barrier from that side.", "centre": "Si6", "centre's_charge": 1.83, "centre's_neighbours": [{"atoms": "Si6–N9", "group": "NH₂(Si), which leaves", "length_ang": 2.311, "bond_order": 0.23, "charge": -0.96, "hydrogen_bonds_accepted": 0}, {"atoms": "Si6–O5", "group": "O(Si)", "length_ang": 1.658, "bond_order": 0.65, "charge": -1.02, "hydrogen_bonds_accepted": 0, "angle_from_the_leaving_atom": 85}, {"atoms": "Si6–O7", "group": "OH", "length_ang": 1.667, "bond_order": 0.71, "charge": -0.91, "hydrogen_bonds_accepted": 0, "angle_from_the_leaving_atom": 80}, {"atoms": "Si6–O8", "group": "O", "length_ang": 1.594, "bond_order": 0.94, "charge": -1.07, "hydrogen_bonds_accepted": 2, "angle_from_the_leaving_atom": 87}, {"atoms": "Si6–O11", "group": "O(O)", "length_ang": 1.786, "bond_order": 0.53, "charge": -0.54, "hydrogen_bonds_accepted": 1, "angle_from_the_leaving_atom": 171}]}, "the products' complex"], "barrier_at_25_C_kJ_per_mol": {"ωB97M-V": 50.6, "PBE0-D3(BJ)": 56.1, "r²SCAN-D4": 46.4, "LC-ωPBE-D3(BJ)": 49.4, "ωB97M-V in C-PCM": 58.2}}, "net_reaction": {"about": "That bond's reaction with the neutral reagent, between separate molecules in the continuum with no explicit water, each at 1 mol/L but for water, which is pure. Against eight measured equilibria, ωB97M-V's net reactions are 28 kJ/mol (109%) too favourable for the four in which HF replaces a borate's OH, and 6 (47%) off on average for the rest.", "smiles": "OO + O[Si](O)(O)O[Si](O)(O)N[SiH3] >> N[SiH3] + OO[Si](O)(O)O[Si](O)(O)O", "free_energy_at_25_C_kJ_per_mol": {"ωB97M-V": -11.7, "PBE0-D3(BJ)": -7.9, "r²SCAN-D4": -18.4, "LC-ωPBE-D3(BJ)": -3.4, "CCSD(T)": -12.7, "ωB97M-V in C-PCM": -19.9}, "energy_without_thermal_terms_by_ωB97M-V_kJ_per_mol": -10.4}, "other_saddles_or_held_points": {"about": "These are the structures' own B3LYP-D4 energies, with no thermal terms, above the reactants' complex. None is on the paths above.", "list": [{"between": ["intermediate 3", "intermediate 1"], "is_a_saddle": true, "energy_kJ_per_mol": 83.5, "changing_bonds_ang": ["N–H 1.24", "O–H 1.28"]}]}, "starts_in_the_search": 9459, "series": ["Si(OH)₂R–NHSiH₃, in which what changes is the group R on the centre", "Si(OSi(OH)₃)(OH)₂–NHSiH₃ with each etchant"], "structures_ang": {"the separate cluster": ["O -2.575 -1.842 -0.080", "Si -1.360 -1.075 -0.852", "O -0.640 -1.980 -2.007", "O -1.985 0.238 -1.595", "O -0.277 -0.688 0.290", "Si 0.190 0.273 1.528", "O 0.645 -0.624 2.820", "O -1.072 1.108 2.158", "N 1.421 1.245 0.867", "Si 2.025 1.239 -0.762", "H -3.312 -2.202 -0.596", "H -0.121 -2.755 -1.745", "H -1.404 0.783 -2.149", "H 1.427 -1.189 2.734", "H -1.462 1.815 1.622", "H 1.875 1.906 1.500", "H 2.972 2.371 -0.892", "H 2.731 -0.025 -1.098", "H 0.921 1.402 -1.743"], "the reactants' complex": ["O 1.638 2.723 -1.944", "Si 0.035 2.423 -1.876", "O -0.658 3.872 -2.187", "O -0.472 1.364 -3.014", "O -0.378 1.890 -0.388", "Si -0.150 0.620 0.640", "O 0.397 1.342 2.024", "O 0.834 -0.471 0.015", "N -1.679 -0.130 1.021", "Si -2.429 -1.411 0.101", "O -1.044 -1.407 3.511", "O 0.337 -1.002 3.628", "O 1.477 -2.400 1.679", "O 3.053 0.673 -0.897", "O 0.464 -1.115 -2.518", "H 2.237 2.024 -1.565", "H -1.611 3.904 -2.353", "H -0.184 0.416 -2.908", "H 0.482 0.707 2.766", "H 2.273 0.183 -0.496", "H -2.363 0.529 1.406", "H -1.546 -2.601 0.113", "H -3.722 -1.740 0.748", "H -2.692 -1.043 -1.315", "H 0.806 -1.618 2.985", "H 1.240 -1.709 0.983", "H 0.960 -3.186 1.447", "H -1.330 -0.961 2.667", "H 3.612 0.921 -0.146", "H 0.598 -0.969 -1.533", "H -0.185 -1.830 -2.593"], "saddle 1": ["O 1.183 -0.296 -3.112", "Si 0.964 0.679 -1.818", "O -0.498 1.415 -1.838", "O 2.109 1.841 -1.888", "O 1.143 -0.211 -0.465", "Si 0.581 -0.513 1.042", "O 0.859 -2.034 1.605", "O 1.715 0.383 1.911", "N -0.891 0.247 1.477", "Si -1.097 1.779 2.248", "O -0.982 -1.870 -0.347", "O -1.419 -3.040 0.406", "O 2.621 2.665 0.658", "O 0.230 -2.731 -2.479", "O -2.614 -0.266 -1.576", "H 0.866 -1.232 -2.976", "H -1.307 0.841 -1.759", "H 2.341 2.232 -1.005", "H 0.166 -2.671 1.333", "H 1.751 0.264 2.870", "H -1.728 -0.150 1.053", "H -0.554 1.788 3.632", "H -2.554 2.058 2.307", "H -0.435 2.895 1.519", "H -2.165 -2.704 0.932", "H 2.011 3.374 0.913", "H 2.324 1.881 1.181", "H -0.231 -2.453 -1.615", "H 0.957 -3.310 -2.207", "H -2.100 -0.967 -1.058", "H -3.250 0.104 -0.945"], "intermediate 1": ["O 1.534 -0.167 -2.020", "Si 0.575 1.144 -1.776", "O -0.430 1.396 -3.048", "O 1.549 2.448 -1.667", "O -0.320 0.965 -0.440", "Si -0.639 0.082 0.931", "O -2.119 0.320 1.711", "O 0.237 1.247 1.922", "N 0.393 -1.241 1.369", "Si 1.937 -1.141 2.124", "O -1.617 -1.031 -0.230", "O -2.453 -1.994 0.460", "O 2.115 2.878 0.940", "O -0.025 -2.411 -1.926", "O -2.729 0.054 -2.435", "H 1.067 -1.041 -2.034", "H -1.303 0.935 -2.958", "H 1.824 2.679 -0.738", "H -2.086 0.869 2.506", "H 0.179 1.142 2.882", "H 0.160 -2.152 0.977", "H 2.901 -0.265 1.406", "H 2.508 -2.515 2.145", "H 1.878 -0.657 3.530", "H -2.868 -1.423 1.140", "H 1.885 3.777 1.218", "H 1.422 2.292 1.356", "H -0.647 -2.000 -1.271", "H 0.405 -3.135 -1.447", "H -2.936 -0.685 -3.027", "H -2.395 -0.371 -1.599"], "saddle 2": ["O 0.969 0.944 -4.309", "Si 1.054 0.376 -2.770", "O 2.224 1.256 -2.000", "O 1.492 -1.185 -2.982", "O -0.347 0.529 -1.982", "Si -0.946 0.169 -0.377", "O -1.522 -1.352 -0.848", "O -1.979 1.487 -0.363", "N -1.421 -0.238 1.408", "Si -2.571 0.700 2.337", "O 0.698 0.363 0.151", "O 0.952 0.164 1.570", "O 1.051 2.761 2.393", "O 2.341 -2.110 1.229", "O 0.925 -2.919 -0.977", "H 0.865 1.899 -4.430", "H 2.080 1.227 -1.035", "H 1.325 -1.828 -2.241", "H -1.505 -1.465 -1.810", "H -1.919 2.032 -1.161", "H -1.607 -1.240 1.505", "H -2.703 0.060 3.673", "H -2.052 2.074 2.525", "H -3.922 0.748 1.728", "H -0.194 -0.084 1.804", "H 0.124 3.041 2.350", "H 1.030 1.810 2.116", "H 2.236 -2.683 2.003", "H 1.845 -1.275 1.453", "H 1.450 -2.677 -0.173", "H 0.026 -2.585 -0.788"], "intermediate 2": ["O -0.374 -1.077 2.095", "Si 0.767 -1.401 0.945", "O 0.408 -2.572 -0.067", "O 2.142 -1.793 1.787", "O 1.061 0.020 0.159", "Si 0.690 0.942 -1.155", "O -0.634 1.965 -1.075", "O 1.845 1.042 -2.354", "N 1.682 2.426 -0.258", "Si 1.459 2.526 1.528", "O 0.395 -1.445 -2.385", "O -0.329 -0.246 -2.002", "O -2.781 -1.013 -1.033", "O -2.350 0.576 1.149", "O -2.030 -3.507 -0.086", "H -1.109 -0.478 1.813", "H 0.409 -1.968 -1.502", "H 2.441 -1.151 2.447", "H -1.427 1.649 -1.533", "H 1.727 0.377 -3.049", "H 1.438 3.313 -0.713", "H 2.391 1.579 2.166", "H 0.051 2.245 1.854", "H 1.799 3.912 1.928", "H 2.678 2.288 -0.467", "H -1.914 -0.754 -1.430", "H -2.619 -1.924 -0.688", "H -1.837 1.300 0.752", "H -2.602 0.013 0.371", "H -2.303 -3.666 0.830", "H -1.074 -3.180 -0.026"], "saddle 3": ["O -0.364 -0.976 2.108", "Si 0.742 -1.370 0.957", "O 0.348 -2.561 -0.022", "O 2.099 -1.659 1.858", "O 1.021 0.008 0.063", "Si 0.545 0.757 -1.287", "O -0.628 1.886 -1.058", "O 1.752 1.115 -2.338", "N 1.854 2.718 -0.042", "Si 1.548 2.658 1.672", "O 0.333 -1.609 -2.396", "O -0.414 -0.390 -2.121", "O -2.892 -1.114 -1.011", "O -2.324 0.617 1.051", "O -2.085 -3.526 0.072", "H -1.104 -0.394 1.798", "H 0.332 -2.068 -1.469", "H 2.789 -2.192 1.437", "H -1.351 1.898 -1.706", "H 1.751 0.593 -3.157", "H 1.517 3.547 -0.533", "H 2.361 1.568 2.253", "H 0.106 2.419 1.909", "H 1.907 3.924 2.373", "H 2.826 2.563 -0.315", "H -2.060 -0.878 -1.475", "H -2.699 -1.999 -0.616", "H -1.801 1.276 0.558", "H -2.637 0.001 0.341", "H -2.339 -3.624 1.002", "H -1.133 -3.190 0.092"], "the products' complex": ["O 1.045 -0.954 -2.939", "Si 1.241 0.280 -1.897", "O -0.105 1.189 -1.723", "O 2.396 1.232 -2.565", "O 1.744 -0.265 -0.448", "Si 1.493 -1.204 0.869", "O 3.036 -1.548 1.352", "O 0.529 -2.436 0.659", "N -0.174 2.633 0.952", "Si -1.780 2.544 1.630", "O 0.754 -0.254 2.057", "O 1.499 0.972 2.310", "O 0.289 -3.254 -1.822", "O -2.051 -1.895 0.720", "O -2.382 -0.090 -1.267", "H 0.779 -1.845 -2.571", "H -0.971 0.723 -1.536", "H 2.548 2.108 -2.181", "H 3.128 -2.138 2.114", "H -1.065 -2.104 0.733", "H 0.236 3.570 0.944", "H -1.735 3.163 2.977", "H -2.818 3.243 0.825", "H -2.159 1.117 1.740", "H 0.911 1.645 1.830", "H 0.395 -3.004 -0.850", "H 0.915 -3.978 -1.972", "H -0.089 2.241 0.005", "H -2.225 -1.460 1.568", "H -3.100 0.504 -1.004", "H -2.284 -0.734 -0.513"], "saddle 4": ["O -0.308 0.893 2.460", "Si 0.422 1.792 1.300", "O 1.515 2.665 2.162", "O -0.592 2.669 0.404", "O 1.227 0.794 0.255", "Si 0.870 -0.068 -1.106", "O 1.838 0.236 -2.414", "O -0.514 -0.850 -1.189", "N 2.003 -1.535 -0.580", "Si 1.855 -2.079 1.145", "O -0.231 1.700 -1.775", "O -1.513 1.245 -2.271", "O -3.210 1.984 0.648", "O -0.536 -3.493 -0.990", "O -2.105 -0.588 1.008", "H -0.976 0.263 2.086", "H 1.992 3.371 1.702", "H -0.472 2.252 -0.751", "H 1.534 0.980 -2.955", "H -1.012 -3.694 -0.171", "H 2.981 -1.277 -0.769", "H 2.298 -3.488 1.190", "H 0.452 -1.947 1.561", "H 2.757 -1.219 1.933", "H -1.456 0.297 -1.944", "H -3.598 2.118 -0.229", "H -2.274 2.307 0.563", "H 1.814 -2.323 -1.212", "H -0.572 -2.496 -1.069", "H -2.640 0.214 0.817", "H -1.551 -0.720 0.193"], "intermediate 3": ["O 1.426 2.537 2.209", "Si 0.215 1.684 1.500", "O -0.877 2.801 1.035", "O -0.375 0.659 2.630", "O 0.764 0.861 0.215", "Si 0.523 -0.471 -0.756", "O 1.876 -1.088 -1.530", "O -0.850 -1.288 -0.657", "N 1.290 -1.633 0.872", "Si 3.005 -1.426 1.305", "O 0.126 0.681 -2.093", "O -0.169 0.008 -3.346", "O -2.586 -0.890 -2.495", "O -1.747 2.484 -1.483", "O -2.079 -1.134 1.617", "H 2.123 2.040 2.662", "H -1.243 2.723 0.111", "H -1.063 0.002 2.324", "H 1.989 -0.746 -2.429", "H -2.608 2.039 -1.505", "H 1.093 -2.604 0.609", "H 3.808 -2.330 0.457", "H 3.201 -1.779 2.733", "H 3.392 -0.016 1.102", "H -1.110 -0.287 -3.207", "H -1.958 -1.048 -1.699", "H -3.162 -0.158 -2.230", "H 0.672 -1.440 1.666", "H -1.089 1.791 -1.769", "H -2.952 -0.750 1.447", "H -1.637 -1.221 0.702"], "saddle 5": ["O 1.532 2.477 2.167", "Si 0.302 1.646 1.463", "O -0.748 2.801 0.993", "O -0.320 0.650 2.597", "O 0.839 0.799 0.182", "Si 0.492 -0.441 -0.863", "O 1.790 -1.101 -1.673", "O -0.866 -1.258 -0.688", "N 1.361 -1.794 0.797", "Si 2.910 -1.342 1.509", "O 0.071 0.747 -2.127", "O -0.258 0.112 -3.391", "O -2.640 -0.815 -2.499", "O -1.794 2.550 -1.463", "O -1.960 -1.238 1.654", "H 2.189 1.970 2.665", "H -1.174 2.729 0.096", "H -0.969 -0.049 2.300", "H 1.876 -0.766 -2.578", "H -2.654 2.104 -1.445", "H 1.383 -2.704 0.330", "H 3.808 -0.826 0.455", "H 3.566 -2.500 2.170", "H 2.655 -0.297 2.524", "H -1.195 -0.190 -3.235", "H -2.010 -0.999 -1.716", "H -3.212 -0.089 -2.208", "H 0.617 -1.852 1.497", "H -1.151 1.860 -1.781", "H -2.866 -0.911 1.555", "H -1.575 -1.273 0.711"]}, "run_times": ["search by a learned potential (OrbMol-v2) plus a model of solvation (31 atoms): 982 s on 32 vCPUs (AMD EPYC).", "convergence of saddles, with the descents to their ends, by B3LYP-D4 in C-PCM water, in PySCF, 6 runs (31 atoms): 813 to 1,418 s each on 16 vCPUs (AMD EPYC, Intel Xeon).", "relaxation of the lowest candidates by B3LYP-D4 in C-PCM water, in PySCF, 6 runs (31 atoms): 70 to 789 s each on 16 vCPUs (AMD EPYC, Intel Xeon).", "vibrations by B3LYP-D4 in C-PCM water, in PySCF, 10 runs (31 atoms): 766 to 1,716 s each on 32 vCPUs (AMD EPYC, Intel Xeon).", "def2-TZVPD single points in PySCF, in four functionals in SMD water, and in ωB97M-V also in C-PCM and a vacuum, 11 runs (31 atoms): 675 to 1,270 s each on 8 vCPUs (AMD EPYC, Intel Xeon).", "search by a learned potential (OrbMol-v2) plus a model of solvation, 3 runs (12 to 19 atoms): 171 to 329 s each on 16 vCPUs (AMD EPYC).", "relaxation of the lowest candidates by B3LYP-D4 in C-PCM water, in PySCF, 2 runs (16 to 19 atoms): 238 to 333 s each on 8 vCPUs (AMD EPYC).", "vibrations by B3LYP-D4 in C-PCM water, in PySCF, 2 runs (16 to 19 atoms): 218 to 496 s each on 16 vCPUs (AMD EPYC).", "relaxation of the lowest candidates by B3LYP-D4 in C-PCM water, in PySCF, 3 runs (4 to 12 atoms): 19 to 139 s each on 4 vCPUs (AMD EPYC).", "vibrations by B3LYP-D4 in C-PCM water, in PySCF, 3 runs (4 to 12 atoms): 13 to 170 s each on 4 vCPUs (AMD EPYC).", "search by a learned potential (OrbMol-v2) plus a model of solvation, 2 runs (4 to 7 atoms): 22 to 60 s each on 4 vCPUs (AMD EPYC).", "def2-TZVPD single points in PySCF, in four functionals in SMD water, and in ωB97M-V also in C-PCM and a vacuum, 5 runs (4 to 19 atoms): 22 to 468 s each on 4 vCPUs (AMD EPYC, Intel Xeon)."]}